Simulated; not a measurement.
{"formula": "V4SnC2S", "space_group": "P-6m2", "property": "electric field gradients and quadrupole couplings", "method": {"name": "r²SCAN", "program": "dft", "known_error": "In our tests on 74 crystals, none a known magnet or with a U, 83 quadrupole couplings lay typically 10% from the measured ones, but small ones can be far off, and in four salts with nearly degenerate d orbitals Fe's Mössbauer splittings were mostly 1.6 to 3 times too large."}, "notes": ["The gradients are for atoms at rest. Vzz is the tensor's principal value of largest size. A coupling is the size of eQVzz/h, for the isotope's tabulated quadrupole moment Q (Stone, IAEA, INDC(NDS)-0833, 2021). A site's number counts its element's sites in the structure's order.", "Spin–orbit coupling is left out, which can move the gradients at and beside Sn. In our tests it moved some heavy elements' by next to nothing, and Bi's in Bi₂Se₃ by over half.", "The gradients are those of the magnetic state, whose order, uneven filling of the orbitals or slight distortion can give a site a gradient or an asymmetry that the structure's symmetry forbids. Where it makes a site's atoms differ, the largest is given. An NQR line leaves out the hyperfine field of that order, which would split it.", "The remaining notes are on the crystal's structure and ground state.", "r²SCAN can give a metal moments that are too large, or that the real one lacks, and can choose the wrong order."], "caution": "Some of these results are doubtful; see the notes after them.", "structure": {"cell": {"a": 3.111, "c": 11.827}, "sites": [["V", "2g", 0, 0, 0.3622], ["V", "2h", "1/3", "2/3", 0.1924], ["Sn", "1a", 0, 0, 0], ["C", "2i", "2/3", "1/3", 0.2727], ["S", "1d", "1/3", "2/3", 0.5]], "relaxed_in": "r²SCAN", "starting_structure": "a calculated one from the Open Quantum Materials Database"}, "values": {"sites": {"V1": {"Vzz_1e21_V_per_m2": 0.9, "asymmetry": 0.0, "Vzz_axis": "along c", "isotope": "51V", "quadrupole_coupling_size_MHz": 1.13, "highest_NQR_line_MHz": 0.242}, "V2": {"Vzz_1e21_V_per_m2": 0.56, "asymmetry": 0.0, "Vzz_axis": "along c", "isotope": "51V", "quadrupole_coupling_size_MHz": 0.708, "highest_NQR_line_MHz": 0.152}, "Sn": {"Vzz_1e21_V_per_m2": -27.7, "asymmetry": 0.0}, "C": {"Vzz_1e21_V_per_m2": 0.44, "asymmetry": 0.0}, "S": {"Vzz_1e21_V_per_m2": 1.79, "asymmetry": 0.0, "isotope": "33S", "quadrupole_coupling_size_MHz": 3.0, "highest_NQR_line_MHz": 1.5}}}, "ground_state": {"method": "r²SCAN", "program": "dft", "energy_above_hull_meV_per_atom": 83, "magnetic_order": "antiferromagnetic"}, "notes_on_the_results": {"notes": ["By Löwdin's projections, V1's d orbitals hold 3.90 electrons, and dxy + dx²−y² − (dxz + dyz)/2 − dz² is +0.09, with z along the axis of Vzz; V2's d orbitals hold 3.92 electrons, and dxy + dx²−y² − (dxz + dyz)/2 − dz² is −0.07, with z along the axis of Vzz. These counts move charge from anions to cations, so they compare only between sites with like neighbours, and to about 0.03 electron. A positive imbalance makes Vzz more positive, but uneven p orbitals, which aren't counted, often outweigh it.", "At Sn, C and S, a coarser mesh of k-points may change the gradient by up to a quarter, or by 0.04 × 10²¹ V/m² where it is small."]}, "run_times": {"this_property": ["r²SCAN single point with electric field gradients, 2 runs (16 atoms, spin-polarised): 25 s (768 k-points) and 47 s (1,200 k-points) on 16 vCPUs (AMD EPYC).", "r²SCAN single point (16 atoms, 900 k-points, spin-polarised): 44 s on 16 vCPUs (AMD EPYC).", "Together these used 31 vCPU-minutes."]}}